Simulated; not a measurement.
{"formula": "SrRuO4", "space_group": "I4_1/a", "property": "surface energy and band edges", "of": {"face": "(1 0 1)", "termination": "O, with O at 1.30 Å, Ru at 1.57 Å and O at 2.36 Å beneath it as cut"}, "method": {"name": "r²SCAN on a slab, with HSE06 for the band edges that are marked so", "program": "our DFT code", "known_error": "Magnets with a gap are untested, and on ten faces of other crystals ionisation energies were on average 0.8 eV too low in r²SCAN and 0.4 eV off in HSE06, and up to 1.7 and 1.1 too low."}, "notes": ["The slab was started in the crystal's magnetic order, and no other was tried at the face.", "The band edges are the crystal's own, and leave out the face's states in the gap.", "The moments are sizes, for each element's outermost atoms, however deep those lie. Each is within a sphere whose radius is about 0.4 of its atom's shortest bond, so a change in that bond at the face changes the value by that alone.", "The cut isn't flat, but goes round some atoms.", "The cut breaks 16.9 Sr–O (2.59 Å) bonds per nm², for the two new faces together.", "The slab's atoms weren't shaken in DFT, so any distortion that orders the orbitals at the face may have been missed. In our tests with a U on six faces whose ions have a choice of orbitals, shaking lowered two surface energies, by 12 and 23%.", "The slab is bare and stoichiometric. A learned potential (PET-OMat) chose its cut and starting positions, from which r²SCAN relaxed it, with its middle held. A reconstruction may have been missed.", "The remaining notes are on the crystal's structure and ground state.", "r²SCAN can choose the wrong magnetic order, or give one to a crystal that really has none."], "caution": "The crystal's structure or ground state is in some doubt; see the notes after the results.", "values": {"surface_energy_J_per_m2": 0.7, "ionisation_energy_eV": 6.69, "electron_affinity_eV": 5.8, "ionisation_energy_hse06_eV": 7.88, "electron_affinity_hse06_eV": 5.71, "gap_at_face_eV": 0.37, "filled_surface_states_above_valence_top_eV": 0.52, "tensile_surface_stress_averaged_over_directions_N_per_m": 0.9, "outer_atoms_move_out_from_slab_middle_A": {"O": -0.04}, "moment_within_spheres_of_topmost_atoms_μB": {"Ru": 0.73}, "their_moment_within_spheres_in_the_crystal_μB": {"Ru": 0.8}}, "structure": {"origin_choice": 2, "cell": {"a": 5.379, "c": 12.095}, "sites": [["Sr", "4a", 0, 0.25, 0.125], ["Ru", "4b", 0, 0.25, 0.625], ["O", "16f", 0.1367, 0.0101, 0.7052]], "relaxed_in": "r²SCAN", "starting_structure": "a calculated one from the Open Quantum Materials Database", "slab": {"atoms": 120, "thickness_A": 24.6, "surface_cell": {"a": 7.14, "b": 10.44, "gamma": 107.2}}}, "ground_state": {"method": "r²SCAN", "program": "our DFT code", "energy_above_hull_meV_per_atom": 0, "magnetic_order": "antiferromagnetic"}, "notes_on_the_results": {"notes": ["Another cut of this face gives 0.63 J/m².", "The remaining notes are on the crystal's structure and ground state.", "An estimate puts this formula's other structure higher. It rests on a stored DFT result in VASP's r²SCAN, shifted by a fit to the scale of our DFT code's r²SCAN. Only the shift depends on a structure that a learned potential relaxed.", "Without a U, the gap in r²SCAN of a compound with moments on an open d shell can be several times too narrow.", "The ground state leaves out spin–orbit coupling, which is strong on Ru, and can change or remove the moments, and with them the order and any gap."]}, "run_times": {"this_property": ["The learned potential PET-OMat, first guess at the structure, which DFT may not use (24 atoms): 9 s on 4 vCPUs (AMD EPYC).", "The learned potential PET-OMat, screening and relaxations of candidate slabs, 4 runs: from 3.0 min (at most 96 atoms, 1 face) to 11 min (at most 200 atoms, 5 faces) on 16 vCPUs (AMD EPYC), summing to 28 min.", "Our DFT code, r²SCAN relaxation in a fixed cell, 9 runs (spin-polarised, cell with vacuum): from 82 s (48 atoms, 9 k-points, 13 steps) to 6.4 min (120 atoms, 12 k-points, 7 steps) on 16 vCPUs, summing to 25 min.", "Our DFT code, r²SCAN single point, 16 runs (spin-polarised): from 23 s (24 atoms, 84 k-points) to 2.5 min (120 atoms, 12 k-points, cell with vacuum) on 16 vCPUs (AMD EPYC), summing to 17 min.", "Our DFT code, r²SCAN single point with band energies, 6 runs (spin-polarised): from 11 s (24 atoms, 3×3×3 k-mesh, bands at 1 k-point) to 4.8 min (120 atoms, 12 k-points, bands at 17 k-points, cell with vacuum) on 16 vCPUs (AMD EPYC), summing to 14 min.", "Our DFT code, HSE06 single point with band energies (24 atoms, 3×3×3 k-mesh, bands at 1 k-point, spin-polarised): 58 s on 16 vCPUs (AMD EPYC).", "Our DFT code, HSE06 single point, 2 runs (48 atoms, 9 k-points, spin-polarised, cell with vacuum): 40 to 90 min each on 16 vCPUs.", "Our DFT code, HSE06 single point, 2 runs (72 atoms, 6 k-points, spin-polarised, cell with vacuum): 65 to 81 min each on 32 vCPUs (AMD EPYC).", "Together these used 135 vCPU-hours.", "These runs were for 5 cuts of its faces together."]}}